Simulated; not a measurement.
{"formula": "Mn2Co4GaSi", "space_group": "R-3m", "property": "surface energy and work function", "of": {"face": "(1 0 -1 1)", "terminations": ["Co, with Ga at 0.43 Å beneath it as cut", "Mn, with Co at 0.43 Å and Si at 0.85 Å beneath it as cut"]}, "method": {"name": "r²SCAN on a slab", "program": "dft", "known_error": "In our r²SCAN tests on four faces of Fe and Ni, work functions were 0.25 to 1.0 eV too low, and Fe's mean surface energy matched measurement; other magnets' are untested."}, "notes": ["The slab was started in the crystal's magnetic order, and no other was tried at the face.", "The surface stress is rough: in our test on one face of a metal, it went from 0.8 to 1.9 N/m with the mesh and the thickness.", "The moments are sizes, for each element's outermost atoms, however deep those lie. Each is within a sphere whose radius is about 0.4 of its atom's shortest bond, so a change in that bond at the face changes the value by that alone.", "The cut breaks 22.9 Mn–Co (2.40 to 2.46 Å), 15.2 Co–Co (2.76 to 2.81 Å), 11.4 Co–Ga (2.46 Å), 11.4 Co–Si (2.42 Å), 11.4 Mn–Ga (2.81 Å) and 7.6 Mn–Si (2.82 Å) bonds per nm², for the two new faces together.", "The slab's two sides differ, so its energy and stress are their means, and any pair of numbers is in the order of the terminations.", "The slab is bare and stoichiometric. A learned potential (PET-OMat) chose its cut and starting positions, from which r²SCAN relaxed it, with its middle held. A reconstruction may have been missed, and no other thickness was tried.", "The remaining notes are on the crystal's structure and ground state.", "r²SCAN can give a metal moments that are too large, or that the real one lacks, and can choose the wrong order."], "structure": {"cell": {"a": 3.977, "c": 19.493}, "sites": [["Mn", "6c", 0, 0, 0.2506], ["Co", "6c", 0, 0, 0.1276], ["Co", "6c", 0, 0, 0.3781], ["Ga", "3a", 0, 0, 0], ["Si", "3b", 0, 0, 0.5]], "relaxed_in": "r²SCAN", "starting_structure": "a guess, made by putting other elements into another crystal's structure, and relaxing or resizing it with learned potentials", "slab": {"atoms": 32, "thickness_A": 13.6, "surface_cell": {"a": 3.98, "b": 6.89, "gamma": 106.8}}}, "values": {"mean_surface_energy_J_per_m2": 2.44, "work_function_eV": [4.52, 3.91], "mean_tensile_surface_stress_averaged_over_directions_N_per_m": 2.1, "outer_atoms_move_out_from_slab_middle_A": [{"Co": -0.16}, {"Mn": 0.04}], "moment_within_spheres_of_topmost_atoms_μB": [{"Co": 1.83, "Mn": 3.45}, {"Co": 1.76, "Mn": 3.81}], "their_moment_within_spheres_in_the_crystal_μB": [{"Co": 0.91, "Mn": 2.97}, {"Co": 0.97, "Mn": 2.97}]}, "ground_state": {"method": "r²SCAN", "program": "dft", "energy_above_hull_meV_per_atom": 0, "magnetic_order": "ferromagnetic"}, "notes_on_the_results": {"notes": ["Another cut of this face gives 2.49 J/m²."]}, "run_times": {"this_property": ["The learned potential PET-OMat, first guess at the structure, which DFT may not use (8 atoms): 10 s on 4 vCPUs (AMD EPYC).", "The learned potential PET-OMat, screening and relaxations of candidate slabs, 3 runs (at most 96 atoms): from 29 s (1 face) to 3.2 min (15 faces) on 16 vCPUs, summing to 4.8 min.", "r²SCAN relaxation in a fixed cell, 5 runs (spin-polarised, cell with vacuum): from 17 s (16 atoms, 100 k-points, 5 steps) to 7.0 min (64 atoms, 30 k-points, 8 steps) on 16 vCPUs, summing to 18 min.", "r²SCAN single point, 10 runs (spin-polarised): from 16 s (16 atoms, 196 k-points, cell with vacuum) to 7.2 min (32 atoms, 112 k-points, cell with vacuum) on 16 vCPUs, summing to 21 min.", "Together these used 12 vCPU-hours.", "These runs were for 5 cuts of its faces together."]}}